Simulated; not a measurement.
{"formula": "Mn2ZnGe", "space_group": "P4/mmm", "property": "magnetic ground state among collinear orders", "method": {"name": "r²SCAN", "program": "dft", "known_error": "On metals of V to Ni other than oxides and halides in our tests, it told rightly whether a magnet has a net moment or is an antiferromagnet in 82 of 96, made strong magnets' net moments 14% too large on average, and gave moments to 13 of 22 that have no magnetic order. Its competing phases and elements may have used any of our builds. Put on one zero, their energies agreed within 0.13 meV per atom in nine of ten, but about one magnetic run in fifty ended in another state."}, "notes": ["The moments are spins alone, and a site's is that within a sphere whose radius is about 0.4 of its atom's shortest bond.", "Plain r²SCAN's moments in the antiferromagnetic metals that we tested were about right where the measured ones are large, but 1 to 2 μB too high where those are about 2 μB or less. Plain r²SCAN also gives moments, small or large, to many metals that have no magnetic order.", "r²SCAN's large moments on Mn made several metals' volumes over 5% too large in our tests."], "caution": "Some of these results are doubtful; see the notes after them.", "values": {"magnetic_order": "antiferromagnetic", "kind_of_order_is_decided_in_this_method": true, "net_moment_μB_per_formula_unit": 0.0, "site_moments_μB": {"Mn": [3.51, -3.51]}, "list_of_orders": [{"order": "spins opposed in half of the Mn–Mn pairs at 2.68 Å, all at 3.77 Å and half at 3.79 Å", "energy_meV_per_magnetic_atom": -45}, {"order": "spins opposed in all of the Mn–Mn pairs at 2.68 Å, none at 3.77 Å and none at 3.79 Å", "energy_meV_per_magnetic_atom": -43}, {"order": "the ground state's order (spins opposed in none of the Mn–Mn pairs at 2.68 Å, all at 3.77 Å and none at 3.79 Å)", "energy_meV_per_magnetic_atom": -39}, {"order": "parallel spins", "energy_meV_per_magnetic_atom": 0}]}, "structure": {"cell": {"a": 3.927, "c": 3.647}, "sites": [["Mn", "2e", 0, 0.5, 0.5], ["Zn", "1a", 0, 0, 0], ["Ge", "1c", 0.5, 0.5, 0]], "relaxed_in": "r²SCAN", "starting_structure": "a calculated one from the Alexandria database"}, "ground_state": {"method": "r²SCAN", "program": "dft", "energy_above_hull_meV_per_atom": 34}, "notes_on_the_results": {"notes": ["By their coarse meshes of k-points, the list's energies can be several meV off.", "Spins are parallel out to 2.78 Å, and opposed in all of the Mn–Mn pairs at 3.65 Å and in none at 3.93 Å. The spins form alternating (001) layers, 3.6 Å apart.", "This is the lowest state found from ten collinear starts. The list's distances and energies, per Mn, are from rougher runs with fewer k-points, on the structure relaxed from parallel spins. With the two compared states relaxed and with the full k-points, this state lies 91 meV per Mn below parallel spins. The order that is lowest in the list ends 3.5 meV per Mn above this one. The list leaves out further states, from +29 up.", "This order ends lower than in the list, after a relaxation that strains the crystal by up to 3.6%."]}}